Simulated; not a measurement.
{"step": "HCHO* → CH2* + O*", "face": "CoSi₂(111)", "about": "Part of a network of reactions for the thermal atomic layer deposition of CoSi2 on itself. The slab was cut from the crystal at rev-vdW-DF2's lattice (a = 5.349 Å), and is 10.7 Å thick, with its lowest 50% of atoms held and Si outermost. In rev-vdW-DF2 it had the lowest surface energy of 18 endings of 9 low-index faces that aren't polar, each in its smallest cell, at chemical potentials midway between those of the film's equilibria with its two neighbouring solids. In rev-vdW-DF2's tests of this slab with Cl, CO and an adatom, a finer k-mesh than the energies' moved an energy of adsorption by up to 0.02 eV (1.6%), a wider cell (where the site was the same) by 0.01 eV (1.2%), and more held layers by 0.09 eV (7.5%), where the percentages are of those energies' mean size.", "method": "Plane-wave PAW DFT in our DFT code. rev-vdW-DF2 made the structures and vibrations, from starts that learned potentials proposed, and r²SCAN+rVV10, optB88-vdW and RPBE are single points on those structures. optB88-vdW is close kin to rev-vdW-DF2, so their agreement shows little, and RPBE has no dispersion, so it binds large fragments too weakly. A star marks what is adsorbed. Each fragment is alone in its cell on a clean face, where a film that grows is crowded and rough. Energies are electronic, with no zero-point energy unless they say so. The slab is Co36Si72, with its lowest 54 atoms held, in a cell of 1.12 nm² by 25 Å, with a dipole correction. Its k-mesh is 2×2 shifted for structures and 3×3 shifted for energies, which are extrapolated from a Gaussian smearing of 0.2 eV. Each energy had a search for lower electronic states. rev-vdW-DF2's also tested for a magnet, and the other methods have spin only where it found one. Wavenumbers are with the slab held still, so by the reduced mass the stretch of a bond to one of its atoms is too low, by up to about half where that atom is much the lighter. Reactants and products are each at their lowest found, and apart, from runs that aren't among those timed here. Free molecules and solids were relaxed in rev-vdW-DF2 too, in cells and meshes of their own, and each method has one cutoff for them and the slab. Atoms count as bonded within 1.22 times the sum of their covalent radii plus 0.1 Å, and hollows of different stacking aren't told apart.", "search": "The learned potential PET-MAD began 18 scans and 40 guesses with the bonds half made, and refined the lowest, which it also tried at 24 other places. Another learned potential climbed from 32 copies of the lowest tops. DFT tried 2 of the lowest paths, and a lower one may exist. Moves between sites and conformers are taken to be faster than the step. One calculator jumped between all these structures, which is the likely cause of any warning on its trajectory's energy.", "known_errors": ["Against 15 barriers of small molecules on Ru, Rh, Ir and NiAl, derived from measurements (three are those of functionals that match molecular beams, one of them RPBE), the mean absolute error was 0.41 eV (46% of the mean size) in rev-vdW-DF2, 0.50 (55%) in r²SCAN+rVV10, 0.35 (39%) in optB88-vdW and 0.16 (18%) in RPBE. On average rev-vdW-DF2 put the 7 from the gas 0.56 eV (77%) too low, the 5 splittings on the surface 0.29 eV (31%) too low and the 3 recombinations 0.28 eV (22%) too high. In rev-vdW-DF2, 29 differences between them of over 0.2 eV (0.87 on average) were 58% off, and 86% had the right sign. So rev-vdW-DF2 missed our pass mark (0.2 eV and 25%, with differences under 50% off and 85% right in sign). RPBE met it. Trends between faces are barely tested. No measured case had a halogen, a precursor or a large ligand, or was on Mo or a silicide.", "A random 162 steps were searched again on PET-MAD alone, about three times as hard and from another seed. In rev-vdW-DF2 its top was over 0.1 eV lower (about 14% of a typical barrier) in 24, and that much higher in 11. Only 10 of the lower ones were converged saddles that lead to the products, and those were at most 0.5 eV lower.", "As a test of the program alone, VASP made r²SCAN+rVV10 single points on the same structures for 1099 steps of smaller fragments without spin. Its barriers differed from our DFT code's by a mean 0.004 eV (0.6% of their mean size), and by at most 0.03."], "outcome": "The top is a saddle that was converged on DFT's forces, with a negative curvature along its mode. DFT relaxations from its two sides gave the structures before and after it. Those could stop at 0.05 eV/Å, so either may be a shelf and no true minimum.", "top_above_the_reactants_eV": {"rev-vdW-DF2": 0.53, "r²SCAN+rVV10": 0.54, "optB88-vdW": 0.54, "RPBE": 0.54, "range": "0.01 eV, 2% of their mean size (0.01 eV without RPBE)"}, "top_above_the_free_molecule_eV": {"rev-vdW-DF2": -0.69, "r²SCAN+rVV10": -0.95, "optB88-vdW": -0.69, "RPBE": 0.01, "range": "0.96 eV, 164% of their mean size (0.26 eV without RPBE)", "signs": "too near zero to tell"}, "reaction_energy_eV": {"rev-vdW-DF2": -0.45, "r²SCAN+rVV10": -0.5, "optB88-vdW": -0.46, "RPBE": -0.48, "range": "0.05 eV, 11% of their mean size (0.05 eV without RPBE)", "signs": "agree"}, "rates": {"about": "By transition-state theory, at kT/h over the highest in free energy of the top and the two sides, with no tunnelling, diffusion or count of equivalent paths. Where two fragments meet, a constant is per site, and is to be multiplied by both coverages. The adsorbate's atoms vibrate harmonically on a rigid slab, with imaginary modes and those under 50 cm⁻¹ raised to that, which understates the entropy of what is loosely bound.", "°C": [200, 300, 400], "forward": {"rev-vdW-DF2_zero_point_change_to_the_top_eV": -0.06, "rev-vdW-DF2_prefactor_over_the_top_at_300_°C_per_s": "1.0e+13", "log10_rate_constant_per_s": {"rev-vdW-DF2": [7.9, 8.9, 9.5], "r²SCAN+rVV10": [7.9, 8.8, 9.5], "optB88-vdW": [7.8, 8.8, 9.5], "RPBE": [7.9, 8.8, 9.5], "range": [0.1, 0.1, 0.0], "range_without_RPBE": [0.1, 0.1, 0.0]}}, "backward": {"rev-vdW-DF2_zero_point_change_to_the_top_eV": -0.01, "rev-vdW-DF2_prefactor_over_the_top_at_300_°C_per_s": "5.2e+12", "log10_rate_constant_per_s": {"rev-vdW-DF2": [2.3, 4.1, 5.4], "r²SCAN+rVV10": [1.7, 3.7, 5.0], "optB88-vdW": [2.0, 3.9, 5.2], "RPBE": [1.9, 3.8, 5.2], "range": [0.6, 0.4, 0.4], "range_without_RPBE": [0.6, 0.4, 0.4]}}, "from_the_gas": {"about": "Of an ideal gas that is trapped at every collision, and then either leaves or takes this step, on 15 sites a nm².", "collisions_per_site_and_s_at_10_Pa": [15000.0, 13000.0, 12000.0], "log10_chance_per_collision": {"rev-vdW-DF2": [0.0, 0.0, -0.1], "r²SCAN+rVV10": [0.0, 0.0, 0.0], "optB88-vdW": [0.0, 0.0, -0.1], "RPBE": [-5.0, -4.8, -4.6], "range": [5.0, 4.8, 4.6], "range_without_RPBE": [0.0, 0.0, 0.1]}}}, "in_rev-vdW-DF2": {"apart": {"HCHO*": "C to 1 Si; O to 1 Co and 1 Si", "CH2*": "C to 1 Co and 1 Si", "O*": "O to 1 Co and 1 Si"}, "along_the_path": {"before": {"eV_against_the_top_on_the_structures_mesh": -0.53, "parting_C1–O4_Å": 1.47, "bonded": "C to 1 Si; O to 1 Co and 1 Si"}, "top": {"eV_against_the_top_on_the_structures_mesh": 0.0, "parting_C1–O4_Å": 1.86, "bonded": "C to 1 Co and 1 Si; O to 1 Co and 1 Si"}, "after": {"eV_against_the_top_on_the_structures_mesh": -0.55, "parting_C1–O4_Å": 2.54, "bonded": "C to 1 Co and 1 Si; O to 1 Co and 1 Si"}}, "at_the_top": {"bonds_to_the_slab_Å": {"C1–Si(s)": [1.92], "C1–Co(s)": [2.17], "O4–Si(s)": [1.68], "O4–Co(s)": [2.01]}, "own_bonds_Å": {"C1–H2": 1.1, "C1–H3": 1.09}, "bader_charge_e": -1.59, "bader_charges_e": {"C1": -0.56, "H2": 0.08, "H3": 0.08, "O4": -1.18}, "work_function_eV": {"clean": 5.15, "with_it": 4.93}, "d_band_centre_of_the_bonded_atoms_when_clean_eV": -1.26, "largest_move_of_a_slab_atom_Å": 0.23, "wavenumbers_cm-1": "442i 183 187 319 471 584 683 931 1026 1319 2995 3095", "structure_Å": "C1 0.00 0.00 1.43; H2 0.94 0.25 1.93; H3 -0.82 -0.19 2.13; O4 0.57 -1.75 1.22; Co(s) -0.26 -1.03 -0.46; Si(s) -0.23 1.30 0.04; Si(s) 1.79 -2.17 0.14"}}, "notes": ["No barrier was sought between the gas and its adsorbed state."], "run_times": ["a search for a fragment's poses with the learned potential PET-MAD (112 atoms): 389 s on 16 vCPUs (AMD EPYC).", "a search for a step's saddles with the learned potential PET-MAD (112 atoms): 1,527 s on 16 vCPUs (AMD EPYC).", "rev-vdW-DF2 search for a saddle and its ends in our DFT code, with the learned potential PET-MAD choosing the steps (112 atoms): 707 s on 16 vCPUs (AMD EPYC).", "rev-vdW-DF2 relaxation of a slab in our DFT code (108 atoms): 32 s on 16 vCPUs (AMD EPYC).", "rev-vdW-DF2 single point on a slab in our DFT code, with a search for lower electronic states, 3 runs (108 to 112 atoms): 21 to 334 s each on 16 vCPUs (AMD EPYC).", "r²SCAN+rVV10 single point on a slab in our DFT code, with a search for lower electronic states, 2 runs (108 to 112 atoms): 135 to 211 s each on 16 vCPUs (AMD EPYC).", "optB88-vdW single point on a slab in our DFT code, with a search for lower electronic states, 2 runs (108 to 112 atoms): 38 to 75 s each on 16 vCPUs (AMD EPYC).", "RPBE single point on a slab in our DFT code, with a search for lower electronic states, 2 runs (108 to 112 atoms): 31 to 70 s each on 16 vCPUs (AMD EPYC, Intel Xeon).", "searches for saddles and their ends with a learned potential, and not DFT (112 atoms): 7 s on one shared H100.", "rev-vdW-DF2 force constants of an adsorbate by finite differences in our DFT code (112 atoms): 579 s on 16 vCPUs (AMD EPYC)."]}